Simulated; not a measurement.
{"formula": "CsNCl", "space_group": "P2_1/c", "property": "refractive index and optical absorption", "method": {"name": "r²SCAN+rVV10 by independent particles, moved to HSE06's gap, without excitons, local fields, phonons or spin–orbit coupling", "program": "dft", "known_error": "In our tests on 54 crystals with direct gaps over 1.2 eV, it missed the refractive index measured below the gap by 3% on average, while Abbe numbers were about a quarter too high, and absorption near the edge was often only half the measured."}, "notes": ["The onsets rest on HSE06's gap, which is too narrow in such halides, and leave out excitons, which lower a real edge and so take back part of that error. In our tests on five, that gap lay from 1.5 eV under the measured edge of absorption to 0.3 above it.", "Coordinates of k are in the reciprocal axes of the conventional cell.", "The remaining notes are on the crystal's structure and ground state.", "The gap in r²SCAN+rVV10 is typically 20 to 30% too narrow, by our tests."], "values": {"refractive_index_at_long_wavelengths": 1.48, "electronic_permittivity": 2.18, "refractive_index_at_589_nm": 1.49, "refractive_index_at_589_nm_by_polarisation": {"at 31° from a": 1.47, "along b": 1.49, "at 19° from c": 1.52}, "birefringence_at_long_wavelengths": 0.045, "birefringence_at_589_nm": 0.046, "abbe_number": 53, "onset_of_direct_absorption_at_1_per_μm_eV": 5.46, "onset_above_band_gap_eV": 0.07, "onset_of_direct_absorption_at_10_per_μm_eV": 7.3, "direct_absorption_at_589_nm_per_μm": 0, "efficiency_of_an_ideal_solar_cell_0.5_μm_thick_by_direct_absorption_percent": 0.0}, "structure": {"cell": {"a": 10.106, "b": 4.825, "c": 9.683, "beta": 102.33}, "sites": [["Cs", "4e", 0.1787, 0.2496, 0.1654], ["N", "4e", 0.4798, 0.0431, 0.5435], ["Cl", "4e", 0.166, 0.7469, 0.4124]], "relaxed_in": "r²SCAN+rVV10", "starting_structure": "a calculated one from the Alexandria database"}, "ground_state": {"method": "r²SCAN+rVV10", "program": "dft", "energy_above_hull_meV_per_atom": 79, "magnetic_order": "none"}, "notes_on_the_results": {"notes": ["Every transition is moved up by 1.22 eV, which makes the least direct gap 5.44 eV, as in HSE06. The band gap in HSE06 is 5.39 eV, and without phonons nothing is absorbed between the two.", "The transition across r²SCAN+rVV10's least direct gap, at a point near k = (0.25, 0.4, −0.25), is weak: its Kane energy 2|p|²/m is 0.02 eV, as a mean over polarisations. Several states lie at each end, and the Kane energy is summed over those at one end. The first transition at that point whose mean Kane energy is 1 eV or more lies 2.59 eV higher.", "Some polarisation reaches 1 per μm at 5.45 eV, and at 5.63 eV all of them do, a spread of 0.18 eV. The first polarisation lies at 25° from a and the last at 20° from c, 83° apart.", "Up to 12 eV, the mean ε₂, smoothed by 0.1 eV, has peaks of 0.27 at 5.8 eV, 2.3 at 10.2 eV and 3.9 at 11.4 eV."]}, "run_times": {"this_property": ["HSE06 single point with band energies (12 atoms, 12 k-points, bands at 7 k-points): 20 s on 16 vCPUs (Intel Xeon).", "r²SCAN+rVV10 single point with independent-particle optics (12 atoms, 36 k-points, 18-point k-mesh for the optics, 120 bands, k·p interpolation between the k-points): 35 s on 4 vCPUs (Intel Xeon).", "r²SCAN+rVV10 single point with independent-particle optics (12 atoms, 36 k-points, 1 k-point for the optics, 36 empty bands): 24 s on 4 vCPUs (Intel Xeon).", "Together these used 9.3 vCPU-minutes."]}}